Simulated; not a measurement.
{"formula": "AuGaI3Br", "space_group": "P1", "property": "effective masses", "method": {"name": "r²SCAN+rVV10 without spin–orbit coupling or phonons, as the bare bands' conductivity masses, averaged over each edge's carriers at 300 K", "program": "The DFT code and BoltzTraP2 26.3.1", "known_error": "In our tests against HSE06 with spin–orbit coupling, r²SCAN's mean masses were 8% off for the electrons of 12 semiconductors and 13% off for the holes of nine, which were mostly too light."}, "notes": ["A carrier's mass is the harmonic mean over directions.", "The distance to the next band is the least at one k-point, among the states within 0.1 eV of the edge.", "Spin–orbit coupling on its heavy atoms can change the masses markedly.", "Coordinates of k are in the reciprocal axes of the conventional cell.", "The remaining notes are on the crystal's structure and ground state.", "In our tests on compounds of Rh, Ir, Pd, Pt or Au with oxygen or a halogen, the gap in r²SCAN+rVV10 was typically 30 to 50% narrower than HSE06's, which may itself be too wide."], "caution": "The crystal's structure or ground state is in some doubt; see the notes after the results.", "values": {"electron_mass_mₑ": 0.83, "electron_masses_by_direction_mₑ": {"at 8° from [1−10]": 0.56, "at 10° from the normal to the ab plane": 0.99, "at 8° from [110]": 1.2}, "electron_mass_within_layers_mₑ": 0.8, "electron_density_of_states_mass_mₑ": 0.83, "effective_density_of_conduction_states_at_300_K_per_cm3": 1.9e+19, "conduction_bottom_at": "zone-boundary point k = (0, 0, 0.5)", "distance_to_the_next_conduction_band_eV": 0.88, "hole_mass_mₑ": 1.2, "hole_masses_by_direction_mₑ": {"at 4° from c": 0.45, "at 10° from [1−10]": 4.9, "at 20° from [111]": 8.5}, "hole_mass_within_layers_mₑ": 0.84, "hole_density_of_states_mass_mₑ": 3.4, "effective_density_of_valence_states_at_300_K_per_cm3": 1.6e+20, "valence_top_at": "near k = (−0.33, 0.29, 0.5)", "distance_to_the_next_valence_band_eV": 0.43}, "structure": {"cell": {"a": 5.962, "b": 6.471, "c": 7.132, "alpha": 114.3, "beta": 112.38, "gamma": 93.96}, "sites": [["Au", "1a", 0, 0, 0], ["Ga", "1a", 0.8399, 0.3376, 0.6589], ["I", "1a", 0.2497, 0.6884, 0.9258], ["I", "1a", 0.7151, 0.2768, 0.9521], ["I", "1a", 0.9552, 0.9816, 0.435], ["Br", "1a", 0.5184, 0.4459, 0.4433]], "relaxed_in": "r²SCAN+rVV10", "starting_structure": "a calculated one from the Open Quantum Materials Database"}, "ground_state": {"method": "r²SCAN+rVV10", "program": "dft", "energy_above_hull_meV_per_atom": 36, "magnetic_order": "none"}, "notes_on_the_results": {"notes": ["The remaining notes are on the crystal's structure and ground state.", "The crystal's relaxation moved far from the starting structure."]}, "run_times": {"this_property": ["r²SCAN+rVV10 single point with band energies, 5 runs (6 atoms, 45 k-points): from 6 s (bands at 274 k-points) to 18 s (bands at 320 k-points) on 16 vCPUs, summing to 70 s.", "r²SCAN+rVV10 single point with band energies (6 atoms, 45 k-points, bands at 1 k-point): 17 s on 4 vCPUs (Intel Xeon).", "BoltzTraP2, band interpolation and Boltzmann transport (6 atoms, 3 bands, 685 irreducible k-points): 13 s on 4 vCPUs (AMD EPYC).", "Together these used 21 vCPU-minutes."]}}